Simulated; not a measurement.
{"formula": "YHf2Ru3", "space_group": "P4/mmm", "property": "electric field gradients and quadrupole couplings", "method": {"name": "r²SCAN", "program": "dft", "known_error": "In our tests on 74 crystals, 83 quadrupole couplings of various elements lay typically 10% from the measured ones, and within 25% four times in five, though small ones can be far off."}, "notes": ["The gradients are for atoms at rest. Vzz is the tensor's principal value of largest size. A coupling is the size of eQVzz/h, for the isotope's tabulated quadrupole moment Q (Stone, IAEA, INDC(NDS)-0833, 2021). A site's number counts its element's sites in the structure's order.", "Spin–orbit coupling is left out, which can move the gradients at and beside Hf. In our tests it moved some heavy elements' by next to nothing, and Bi's in Bi₂Se₃ by over half."], "caution": "Some of these results are doubtful; see the notes after them.", "values": {"sites": {"Y": {"Vzz_1e21_V_per_m2": -3.01, "asymmetry": 0.0}, "Hf": {"Vzz_1e21_V_per_m2": 1.56, "asymmetry": 0.0, "Vzz_axis": "along c", "isotope": "177Hf", "quadrupole_coupling_size_MHz": 127, "highest_NQR_line_MHz": 27.3}, "Ru1": {"Vzz_1e21_V_per_m2": -1.98, "asymmetry": 0.0, "isotope": "101Ru", "quadrupole_coupling_size_MHz": 22.0, "highest_NQR_line_MHz": 6.61}, "Ru2": {"Vzz_1e21_V_per_m2": 2.38, "asymmetry": 0.0, "isotope": "101Ru", "quadrupole_coupling_size_MHz": 26.4, "highest_NQR_line_MHz": 7.93}}}, "structure": {"cell": {"a": 3.266, "c": 9.955}, "sites": [["Y", "1a", 0, 0, 0], ["Hf", "2g", 0, 0, 0.3365], ["Ru", "1d", 0.5, 0.5, 0.5], ["Ru", "2h", 0.5, 0.5, 0.1849]], "relaxed_in": "r²SCAN", "starting_structure": "a calculated one from the Alexandria database"}, "ground_state": {"method": "r²SCAN", "program": "dft", "energy_above_hull_meV_per_atom": 0, "magnetic_order": "none"}, "notes_on_the_results": {"notes": ["At Hf, a coarser mesh of k-points changes the gradient by 10%.", "At Y, Ru1 and Ru2, a coarser mesh of k-points may change the gradient by up to a quarter, or by 0.04 × 10²¹ V/m² where it is small."]}, "run_times": {"this_property": ["r²SCAN single point with electric field gradients (6 atoms, 3,888 k-points): 15 s on 16 vCPUs (AMD EPYC).", "r²SCAN single point with electric field gradients (6 atoms, 1,800 k-points): 25 s on 4 vCPUs (AMD EPYC).", "Together these used 5.7 vCPU-minutes."]}}